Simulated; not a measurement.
{"formula": "BeO", "space_group": "P6_3mc", "property": "the electronic and static permittivities, Born charges and optical vibrations at Γ", "method": {"name": "the dielectric response, starting from the crystal as relaxed in RPBE", "program": "our DFT code", "run_in": "RPBE", "as_run": ["Our DFT code calculated the response to a field and the vibrations at Γ by perturbation theory in RPBE, for the relaxed crystal."], "by_quantity": ["birefringence: RPBE, of the electrons alone, at long wavelengths; in size", "refractive index: RPBE, of the electrons alone, at long wavelengths"], "in_general": "Perturbation theory gives the electronic permittivity and, except in most magnets, the Born charges. Where it can't take the ground state's functional, another stands in. Harmonic vibrations give the ions' part. Against measurements, r²SCAN's electronic permittivity was typically 5% off (HSE06's 2%), at worst 31% high or 66% low, and the top frequency 3%. Across 120 crystals, r²SCAN's static permittivity was typically 4% off below 20, and 21% above. Our DFT code gives the electrons' response and force constants. A repeat uses VASP. Our own scripts take slopes where runs give only forces or Berry phases, impose symmetry and sum rules, find the modes, and apply Gonze and Lee's formulas."}, "notes": ["Our DFT code calculated the response to a field and the vibrations at Γ by perturbation theory in RPBE, for the relaxed crystal."], "structure": {"cell": {"a": 2.734, "c": 4.439}, "sites": [["Be", "2b", "1/3", "2/3", 0], ["O", "2b", "1/3", "2/3", 0.378]], "relaxed_in": "RPBE", "starting_structure": "a measured one from the Crystallography Open Database"}, "values": {"electronic_permittivity": 3.1, "static_permittivity": 7.6, "refractive_index": 1.759, "birefringence": 0.018, "lowest_optical_vibration_at_Γ_in_cm⁻¹": 326, "highest_vibration_at_Γ_without_the_longitudinal_shift_in_cm⁻¹": 844, "highest_vibration_at_Γ_with_the_longitudinal_shift_in_cm⁻¹": 1050}, "notes_on_the_results": {"notes": ["Electronic permittivity ε∞, with the ions held: 3.07 in the plane of a and b and 3.14 along c, with a mean of 3.10. Well below the gap and above the vibrations, the mean gives a refractive index of 1.759, and the birefringence is 0.018, with the higher index for a field along c.", "Born charges in e, as means over directions: Be +1.83, O −1.83. For a shift and a field along c they are +1.87 and −1.87.", "Static permittivity, with the ions free and the cell held: 7.26 in the plane of a and b and 8.22 along c, with a mean of 7.58. Of the 4.48 that the ions add to the mean, 2.79 comes from the vibration at 683 cm⁻¹ (kinetic energy 64% Be and 36% O) and 1.69 from that at 641 cm⁻¹ (64% Be and 36% O). The polar vibrations' mean frequency, weighted by what each adds and taken over inverse squares, is 666 cm⁻¹.", "Optical vibrations at Γ, without the longitudinal shift, in cm⁻¹: 326 (×2), 641*, 642 (×2), 681, 683* (×2), 844. Those marked * are infrared-active. The lowest one's kinetic energy is 68% O and 32% Be, and the highest one's 92% Be. With the field that a long polar wave brings, the highest frequency in any direction is 1050 cm⁻¹, and that vibration's kinetic energy is 64% Be and 36% O."]}, "run_times": {"this_calculation": ["Our DFT code, RPBE DFPT Γ-point phonons, permittivity and Born charges with their ground state (4 atoms, 405 k-points, 600-point k-mesh for the field's response in a reduced basis): 9 s on 4 vCPUs (Intel Xeon)."]}}